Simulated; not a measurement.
{"formula": "AlGeP", "space_group": "P3m1", "property": "dielectric response", "method": {"name": "r²SCAN perturbation theory, at 0 K", "program": "dft", "known_error": "In our tests against measurements, in r²SCAN, electronic permittivities of main-group and closed-shell compounds were typically 4% too high (65 crystals), and static ones under 20 were 4% off (85, mostly measured at room temperature)."}, "notes": ["In our tests on crystals that have gaps under 1.5 eV and no Pb or Bi, the electronic permittivity was up to 40% off.", "The indices and the reflectance, at normal incidence, hold well below the gap and above the vibrations, and the polarisability is by Clausius and Mossotti's relation. A single permittivity is a mean over directions, and the single index and the reflectance follow from the mean electronic permittivity. The principal indices are listed lowest first, and the birefringence is their spread.", "Tensors have x along a and y in the plane of a and b, and a Born tensor is that of the atom at its site's listed position, with a row for each direction of the field. An element's sites are numbered in the structure's order.", "The listed frequencies are harmonic, at Γ and transverse, with each degenerate set given once. Stability away from Γ wasn't calculated.", "The static permittivity is for a cell that keeps its shape, so it leaves out any part from a piezoelectric strain."], "caution": "Some of these results are doubtful; see the notes after them.", "structure": {"cell": {"a": 3.92, "c": 9.641}, "sites": [["Al", "1a", 0, 0, 0], ["Al", "1b", "1/3", "2/3", 0.3268], ["Ge", "1a", 0, 0, 0.7411], ["Ge", "1c", "2/3", "1/3", 0.6521], ["P", "1b", "1/3", "2/3", 0.0816], ["P", "1c", "2/3", "1/3", 0.4067]], "relaxed_in": "r²SCAN", "starting_structure": "a calculated one from the Alexandria database"}, "values": {"static_permittivity": 11.4, "electronic_permittivity": 9.8, "ionic_permittivity": 1.57, "refractive_index": 3.13, "principal_refractive_indices": [3.077, 3.156, 3.156], "birefringence": 0.079, "reflectance_below_the_gap": 0.266, "electronic_polarisability_Å3_per_formula_unit": 11.4, "static_permittivity_tensor": [[11.4, 0, 0], [0, 11.4, 0], [0, 0, 11.3]], "electronic_permittivity_tensor": [[9.96, 0, 0], [0, 9.96, 0], [0, 0, 9.47]], "born_charges_e": [{"site": "Al1", "mean": 2.03, "tensor": [[2.02, 0, 0], [0, 2.02, 0], [0, 0, 2.04]]}, {"site": "Al2", "mean": 2.37, "tensor": [[2.24, 0, 0], [0, 2.24, 0], [0, 0, 2.62]]}, {"site": "Ge1", "mean": -0.47, "tensor": [[-0.33, 0, 0], [0, -0.33, 0], [0, 0, -0.75]]}, {"site": "Ge2", "mean": 0.72, "tensor": [[0.53, 0, 0], [0, 0.53, 0], [0, 0, 1.09]]}, {"site": "P1", "mean": -2.45, "tensor": [[-2.3, 0, 0], [0, -2.3, 0], [0, 0, -2.75]]}, {"site": "P2", "mean": -2.19, "tensor": [[-2.16, 0, 0], [0, -2.16, 0], [0, 0, -2.24]]}], "infrared_active_frequencies_cm-1": [76, 101, 217, 232, 299, 344, 400, 410, 429, 440], "permittivity_that_each_adds": [0.01, 0.01, 0.0, 0.01, 0.0, 0.11, 0.0, 0.17, 0.76, 0.48], "other_optical_frequencies_cm-1": [], "highest_polar_longitudinal_frequency_cm-1": 473}, "ground_state": {"method": "r²SCAN", "program": "dft", "energy_above_hull_meV_per_atom": 63, "magnetic_order": "none"}, "notes_on_the_results": {"notes": ["The k-mesh may be coarse for the vibrations. It wasn't refined further, since a small error in their forces would change the static permittivity by under 4%.", "The least direct gap is only 1.43 eV in r²SCAN, whose gaps are usually too narrow, so the electronic permittivity and the figures that follow from it may be too large. In our tests r²SCAN's ε∞ was 7% above measurement in GaAs, but 29% in Cu₂O, whose band edge has d states.", "Of the 1.57 that the ions add to the mean permittivity, 0.76 comes from the vibration at 429 cm⁻¹ (kinetic energy 52% Al and 47% P), 0.48 from that at 440 cm⁻¹ (57% Al and 43% P) and 0.17 from that at 410 cm⁻¹ (52% Al and 48% P). The lowest vibration that adds 0.1 or more is at 344 cm⁻¹ (41% P, 30% Ge and 29% Al), and adds 0.11. The polar vibrations' mean frequency, weighted by what each adds and taken over inverse squares, is 422 cm⁻¹. That leaves out those under 344 cm⁻¹, which together add only 0.04.", "The lowest optical vibration's kinetic energy is 44% Ge, 29% P and 27% Al, and the highest one's 57% Al and 43% P.", "The remaining notes are on the crystal's structure and ground state.", "At its size, the gap in r²SCAN is typically 20 to 40% too narrow, by our tests, and can be under half the real one."]}, "run_times": {"this_property": ["r²SCAN DFPT Γ-point phonons, permittivity and Born charges with their ground state (6 atoms, 243 k-points, 1,125-point k-mesh for the density and further k-points of its own for the field's response): 39 s on 16 vCPUs (AMD EPYC)."]}}